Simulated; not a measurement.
{"formula": "La2MnCuAs2O2", "space_group": "P-4m2", "property": "relaxed structure and formation energy", "method": {"name": "r²SCAN", "program": "dft", "known_error": "On magnetic metals in our tests, it missed measured formation enthalpies by 0.08 eV per atom and volumes by 2% on average. Its competing phases and elements may have used one too. Put on one zero, their energies agreed within 0.13 meV per atom in nine of ten, but about one magnetic run in fifty ended in another state."}, "notes": ["A learned potential took the relaxation's first steps, and DFT finished it. No distortion of lower symmetry was looked for, except any that an order of spins or orbitals brings, so the crystal may be unstable against one.", "The hull is built from a list of measured and predicted phases of these elements, in the same method. Most of those were relaxed by a learned potential and then loosely by DFT, which in a few left the potential's cell as it was.", "In our tests the cohesive energies of 22 transition metals missed by 0.4 eV per atom on average, and a compound carries its elements' errors in proportion.", "The states at the Fermi level are averaged over about 0.1 eV.", "A label such as O1 counts that element's sites, in the structure's order.", "Our list of phases has no other structure of this formula, so none was compared.", "r²SCAN binds monovalent Cu in oxides too weakly against divalent Cu and the metal, by about 0.1 eV for each Cu atom in our test against measurement. So it makes Cu₂O unstable against CuO and Cu, though the real one is stable.", "r²SCAN can give a metal moments that are too large, or that the real one lacks, and can choose the wrong order."], "caution": "Some of these results are doubtful; see the notes after them.", "values": {"formation_energy_eV_per_atom": -2.067, "energy_above_hull_meV_per_atom": 0, "cohesive_energy_eV_per_atom": 5.37, "band_gap_eV": 0.0, "states_at_fermi_level_per_eV_per_atom": 0.23, "unenhanced_sommerfeld_coefficient_mJ_per_K2_per_mol_of_atoms": 0.55, "density_g_per_cm3": 6.43, "volume_Å3_per_atom": 18.65, "magnetic_order": "ferromagnetic", "kind_of_order_is_decided_in_this_method": false, "net_moment_μB_per_formula_unit": 4.0, "dimensions_of_bonding": 3, "is_polar": false, "nearest_neighbours_Å": {"La–O": 2.38, "Cu–As": 2.49, "Mn–As": 2.49}, "neighbours": {"La": "4 O at 2.38 Å and 4 As at 3.42 Å [LaO₄As₄ square antiprism]", "Mn": "4 As at 2.49 Å and 4 Cu at 2.90 Å [MnAs₄ tetrahedron]", "Cu": "4 As at 2.49 Å and 4 Mn at 2.90 Å [CuAs₄ tetrahedron]", "As": "2 Mn at 2.49 Å, 2 Cu at 2.49 Å and 4 La at 3.42 Å", "O1": "4 La at 2.38 Å", "O2": "4 La at 2.38 Å"}, "shortest_distances_of_other_pairs_Å": {"La–La": 3.78, "La–Mn": 3.83, "La–Cu": 3.83}, "lowest_mixture_of_other_formulas": [{"formula": "LaCuAsO", "space_group": "P4/nmm", "share_of_atoms": 0.5, "formation_energy_eV_per_atom": -1.935, "structure_is_from": "OQMD"}, {"formula": "LaMnAsO", "space_group": "P4/nmm", "share_of_atoms": 0.5, "formation_energy_eV_per_atom": -2.198, "structure_is_from": "our own calculations"}], "energy_above_that_mixture_meV_per_atom": -1}, "structure": {"cell": {"a": 4.099, "c": 8.883}, "sites": [["La", "2g", 0, 0.5, 0.3636], ["Mn", "1a", 0, 0, 0], ["Cu", "1b", 0.5, 0.5, 0], ["As", "2g", 0, 0.5, 0.8411], ["O", "1c", 0.5, 0.5, 0.5], ["O", "1d", 0, 0, 0.5]], "relaxed_in": "r²SCAN", "before_relaxation": {"source": "a calculated one from the Open Quantum Materials Database", "space_group": "P-4m2", "cell": {"a": 4.116, "c": 8.827}, "sites": [["La", "2g", 0, 0.5, 0.3645], ["Mn", "1a", 0, 0, 0], ["Cu", "1b", 0.5, 0.5, 0], ["As", "2g", 0, 0.5, 0.8327], ["O", "1c", 0.5, 0.5, 0.5], ["O", "1d", 0, 0, 0.5]]}}, "notes_on_the_results": {"notes": ["Through its 4 As and 4 O, La shares faces with 4 La, edges with 4 La, 2 Mn and 2 Cu, and corners with 4 La, 4 Mn and 4 Cu. Through its 4 As, Mn shares edges with 4 La and 4 Cu, and corners with 8 La and 4 Mn (Mn–As–Mn 111°). Through its 4 As, Cu shares edges with 4 La and 4 Mn, and corners with 8 La and 4 Cu (Cu–As–Cu 111°).", "The formation energy is relative to double hcp La, antiferromagnetic δ-Mn (lower in r²SCAN than its usual form), fcc Cu, black As (not its usual form) and O₂ molecules.", "The magnetic order is undecided, since the lowest states are too close to rank with confidence."]}, "run_times": {"relaxation_and_ground_state": ["The learned potential PET-OMat, first guess at the structure, which DFT may not use (8 atoms): 11 s on 4 vCPUs (AMD EPYC).", "r²SCAN single point, 8 runs (spin-polarised): from 12 s (8 atoms, 64 k-points) to 52 s (8 atoms, 576 k-points) on 4 vCPUs (AMD EPYC), summing to 3.7 min.", "r²SCAN single point, 7 runs (spin-polarised): from 18 s (16 atoms, 196 k-points, light settings) to 2.6 min (32 atoms, 216 k-points) on 16 vCPUs (AMD EPYC), summing to 5.7 min.", "r²SCAN relaxation, 2 runs (spin-polarised): 19 s (8 atoms, 294 k-points, 6 steps) and 3.5 min (32 atoms, 81 k-points, 7 steps) on 16 vCPUs (AMD EPYC).", "r²SCAN single point (16 atoms, 150 k-points, spin-polarised, light settings): 36 s on 4 vCPUs (AMD EPYC).", "r²SCAN single point with band energies, 2 runs (8 atoms, 864 k-points, spin-polarised): 33 s (bands at 6 k-points) and 35 s (bands at 148 k-points) on 16 vCPUs (AMD EPYC).", "Together these used 3.1 vCPU-hours."]}}